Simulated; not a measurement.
{"material": "amorphous La₂O₃ on GaN", "family": "amorphous insulators on GaN and silicon carbide", "design": {"channel": "GaN", "host": "La", "guest": null, "share": 0.3, "nitrogen": 0}, "what": "one cell of amorphous La₂O₃", "formula": "La36O54", "method": "Quenched from the melt with the learned potential PET-MAD, which also gave the vibrations, and relaxed with its cell in r²SCAN (our DFT code). The gap with vibrations is from one snapshot, so its difference from the gap at rest is noisy. A gap is at Γ. It passes over one filled level for every 20 anions, and up to as many empty ones that are spread over fewer than ten atoms. The optical permittivity is from r²SCAN in VASP.", "check_against_measurements": {"summary": "Barriers for holes were compared with 18 photoemission values from three groups, mostly of simple oxides on GaN. A change of insulator within one group's values was 0.63 eV off, against 1.03 eV for predicting no change, but among the metal oxides alone it was hardly better than predicting no change. Barriers for electrons failed the same check (1.6 eV off, no better than no change), and oxynitrides, the interface's own dipole and the other properties are unchecked.", "properties": {"barrier for holes": {"bar": "missed, with an error in a change of 0.63 eV, where 0.5 was allowed and predicting no change gives 1.03", "least_change_taken_as_resolved": "0.65 eV"}}, "failed": {"barrier for electrons": "an error in a change of 1.63 eV, against a bar of 0.50 and 1.60 for predicting no change"}}, "caveats": ["The hybrid's gaps of these glasses can miss those of real films by about 2 eV either way. Silica's is 9.9 eV against a measured 8.9 (Afanas'ev and Stesmans, 2000), and MgO's barriers on GaN are 2.3 eV for holes and 0.1 for electrons, against a measured 1.2 and 2.8 (Supardan and colleagues, 2019)."], "caution": "Some of these results are doubtful; see the notes after them.", "quench_ps": 13.8, "partly_crystallised": true, "density_g_cm3": 6.399, "optical_permittivity_zz": 4.371, "gap_ev": {"r2scan": 3.842, "hse06": 4.829, "dielectric_dependent_pbe0": 5.385, "dielectric_dependent_pbe0_with_vibrations": 5.23}, "cations": {"La": {"anions_around": 6.556, "median_bond_angstrom": 2.481}}, "largest_force_left_ev_angstrom": 0.047, "structure_from_learned_potential": {"lattice_angstrom": [[11.433, 0.0, 0.0], [0.0, 11.433, 0.0], [0.0, 0.0, 11.433]], "sites_fractional": [["O", 0.8632, 0.2153, 0.5485], ["La", 0.2557, 0.5564, 0.7685], ["O", 0.5185, 0.1316, 0.3159], ["O", 0.059, 0.8169, 0.1869], ["La", 0.0013, 0.1415, 0.4285], ["La", 0.5779, 0.9199, 0.3585], ["O", 0.4292, 0.1938, 0.9194], ["O", 0.0592, 0.5287, 0.7099], ["La", 0.0631, 0.9483, 0.0054], ["La", 0.0542, 0.6109, 0.5139], ["La", 0.6866, 0.8993, 0.9488], ["La", 0.5971, 0.6395, 0.7974], ["O", 0.8555, 0.0107, 0.3248], ["O", 0.6732, 0.6824, 0.0129], ["La", 0.8269, 0.4108, 0.6492], ["La", 0.4956, 0.3721, 0.6525], ["O", 0.4659, 0.1815, 0.574], ["La", 0.8285, 0.7252, 0.1611], ["O", 0.2979, 0.6659, 0.1876], ["O", 0.9883, 0.2842, 0.7465], ["O", 0.6578, 0.9953, 0.5435], ["O", 0.8459, 0.4931, 0.8424], ["La", 0.2803, 0.5016, 0.3336], ["O", 0.3883, 0.9065, 0.4338], ["O", 0.5892, 0.7657, 0.509], ["La", 0.3227, 0.1147, 0.4376], ["La", 0.642, 0.2252, 0.9014], ["O", 0.9799, 0.7608, 0.6226], ["O", 0.7813, 0.7884, 0.7985], ["La", 0.7335, 0.4762, 0.0164], ["O", 0.1845, 0.4701, 0.9573], ["La", 0.4999, 0.6784, 0.1494], ["La", 0.7769, 0.8275, 0.6073], ["O", 0.8894, 0.6646, 0.3633], ["La", 0.9727, 0.8581, 0.3728], ["O", 0.2043, 0.2805, 0.3991], ["O", 0.5264, 0.8425, 0.8154], ["La", 0.6732, 0.6005, 0.4234], ["O", 0.2494, 0.5107, 0.541], ["O", 0.6278, 0.3999, 0.4861], ["O", 0.6769, 0.2648, 0.6972], ["O", 0.2965, 0.3498, 0.7509], ["La", 0.005, 0.3619, 0.9248], ["La", 0.2388, 0.1444, 0.8274], ["O", 0.2705, 0.0819, 0.2337], ["O", 0.4789, 0.5665, 0.3365], ["O", 0.983, 0.2329, 0.2411], ["O", 0.3232, 0.9835, 0.7344], ["O", 0.4547, 0.5786, 0.6695], ["La", 0.9479, 0.6711, 0.8117], ["O", 0.5757, 0.3537, 0.0705], ["La", 0.1749, 0.2599, 0.1813], ["La", 0.5227, 0.0191, 0.692], ["O", 0.4087, 0.6248, 0.9326], ["O", 0.4549, 0.8776, 0.1727], ["O", 0.7473, 0.2677, 0.2919], ["O", 0.3576, 0.3686, 0.1791], ["O", 0.2736, 0.9796, 0.988], ["O", 0.1129, 0.192, 0.9907], ["La", 0.3292, 0.8245, 0.8738], ["La", 0.4322, 0.0757, 0.1075], ["O", 0.1612, 0.1351, 0.603], ["O", 0.9225, 0.5609, 0.0776], ["La", 0.397, 0.4045, 0.9741], ["La", 0.141, 0.3371, 0.5975], ["La", 0.9064, 0.4265, 0.2846], ["La", 0.8887, 0.1056, 0.7222], ["O", 0.106, 0.4662, 0.2313], ["La", 0.134, 0.922, 0.6335], ["O", 0.756, 0.6068, 0.623], ["O", 0.969, 0.4251, 0.4814], ["O", 0.0553, 0.0039, 0.8083], ["La", 0.5608, 0.3577, 0.2671], ["O", 0.7157, 0.5111, 0.2247], ["O", 0.7014, 0.0424, 0.8061], ["La", 0.6753, 0.1914, 0.4771], ["O", 0.1126, 0.7563, 0.9237], ["O", 0.8613, 0.9169, 0.0536], ["O", 0.8238, 0.2778, 0.9996], ["O", 0.1324, 0.9701, 0.4154], ["La", 0.3817, 0.7113, 0.529], ["O", 0.2539, 0.748, 0.6865], ["La", 0.8136, 0.1294, 0.16], ["O", 0.1993, 0.7157, 0.4119], ["O", 0.6602, 0.7601, 0.2639], ["La", 0.2568, 0.8599, 0.2693], ["O", 0.637, 0.0739, 0.0551], ["O", 0.9337, 0.9812, 0.5691], ["La", 0.1274, 0.62, 0.0882], ["O", 0.5706, 0.4355, 0.8468]]}, "structure_after_r2scan": {"lattice_angstrom": [[11.229, -0.197, 0.064], [-0.197, 11.578, 0.134], [0.064, 0.134, 11.711]], "sites_fractional": [["O", 0.8823, 0.2304, 0.5211], ["La", 0.2607, 0.549, 0.765], ["O", 0.5114, 0.1413, 0.3188], ["O", 0.052, 0.812, 0.1901], ["La", 0.0282, 0.1335, 0.4317], ["La", 0.5871, 0.9164, 0.3569], ["O", 0.4288, 0.1977, 0.9233], ["O", 0.0574, 0.5256, 0.7166], ["La", 0.0653, 0.9491, 0.0012], ["La", 0.059, 0.635, 0.5298], ["La", 0.6912, 0.8994, 0.9451], ["La", 0.5976, 0.6323, 0.8063], ["O", 0.785, 0.015, 0.3294], ["O", 0.6725, 0.6756, 0.0197], ["La", 0.8256, 0.417, 0.6516], ["La", 0.5, 0.3712, 0.6476], ["O", 0.4678, 0.1837, 0.5699], ["La", 0.8372, 0.7226, 0.159], ["O", 0.2965, 0.6635, 0.1886], ["O", 0.9827, 0.2801, 0.7417], ["O", 0.6578, 0.9948, 0.5551], ["O", 0.8346, 0.4814, 0.8452], ["La", 0.2725, 0.5037, 0.333], ["O", 0.3873, 0.9108, 0.4367], ["O", 0.5942, 0.7623, 0.4974], ["La", 0.3344, 0.1119, 0.432], ["La", 0.646, 0.2313, 0.9012], ["O", 0.984, 0.7654, 0.6533], ["O", 0.78, 0.7803, 0.8057], ["La", 0.7514, 0.476, 0.0308], ["O", 0.1853, 0.4641, 0.9546], ["La", 0.5012, 0.6827, 0.1508], ["La", 0.7805, 0.8155, 0.6088], ["O", 0.8753, 0.7192, 0.4223], ["La", 0.9401, 0.8879, 0.3534], ["O", 0.1933, 0.2816, 0.3966], ["O", 0.5303, 0.8454, 0.8139], ["La", 0.6793, 0.5994, 0.4211], ["O", 0.2522, 0.5068, 0.5403], ["O", 0.6357, 0.3952, 0.4805], ["O", 0.6821, 0.2557, 0.6938], ["O", 0.2911, 0.3441, 0.7435], ["La", 0.0079, 0.3545, 0.9132], ["La", 0.2413, 0.1453, 0.8219], ["O", 0.2607, 0.0803, 0.2341], ["O", 0.4857, 0.5521, 0.3222], ["O", 0.982, 0.2055, 0.2461], ["O", 0.3221, 0.9849, 0.7331], ["O", 0.4579, 0.5765, 0.6694], ["La", 0.9475, 0.666, 0.8277], ["O", 0.578, 0.3692, 0.0745], ["La", 0.1713, 0.2558, 0.175], ["La", 0.5306, 0.0281, 0.6962], ["O", 0.4042, 0.6219, 0.925], ["O", 0.4542, 0.8781, 0.1807], ["O", 0.7397, 0.2721, 0.2804], ["O", 0.3527, 0.3668, 0.1784], ["O", 0.2772, 0.9748, 0.9842], ["O", 0.1188, 0.191, 0.9857], ["La", 0.3278, 0.8238, 0.8654], ["La", 0.4246, 0.068, 0.1038], ["O", 0.1552, 0.1352, 0.5987], ["O", 0.9319, 0.5976, 0.0369], ["La", 0.3984, 0.4017, 0.9753], ["La", 0.1365, 0.3427, 0.5929], ["La", 0.9118, 0.3954, 0.3125], ["La", 0.8847, 0.1053, 0.7057], ["O", 0.0949, 0.4589, 0.2209], ["La", 0.1303, 0.9222, 0.6364], ["O", 0.7424, 0.5996, 0.6299], ["O", 0.9683, 0.4593, 0.4903], ["O", 0.0483, 0.0078, 0.8066], ["La", 0.5493, 0.3527, 0.2673], ["O", 0.7728, 0.527, 0.2362], ["O", 0.7116, 0.0491, 0.8144], ["La", 0.6828, 0.1861, 0.4686], ["O", 0.1192, 0.7635, 0.9257], ["O", 0.8594, 0.9251, 0.0653], ["O", 0.8269, 0.281, 0.0072], ["O", 0.1247, 0.9491, 0.4204], ["La", 0.3877, 0.7137, 0.5336], ["O", 0.2519, 0.7434, 0.6815], ["La", 0.8019, 0.1282, 0.1585], ["O", 0.2187, 0.6984, 0.4095], ["O", 0.6641, 0.757, 0.26], ["La", 0.2499, 0.8515, 0.2778], ["O", 0.6296, 0.0748, 0.0477], ["O", 0.9271, 0.9784, 0.5583], ["La", 0.1373, 0.615, 0.0772], ["O", 0.5631, 0.4255, 0.8392]]}, "notes_on_the_results": {"known_limit": "Against 12 measured cases on GaN and SiC, ten of this method's conduction edges were within about 0.8 eV, as often high as low. MgO's was about 3 eV too low, and that of an oxide of Al and Ti 1.5 eV too high. So a change in the barrier for electrons between insulators was no better than predicting none. "}, "run_times": ["r²SCAN and HSE06 on the channel's crystal in our DFT code (4 atoms): 11 s on 16 vCPUs (Intel Xeon).", "melt, quench and vibrations of the glass with PET-MAD, 6 runs (90 atoms): 837 to 2,904 s each on 4 vCPUs (AMD EPYC, Intel Xeon).", "r²SCAN relaxation of the glass in our DFT code, 6 runs (90 atoms): 275 to 450 s each on 16 vCPUs (AMD EPYC, Intel Xeon).", "levels of the glass in our DFT code, once with HSE06 and twice with dielectric-dependent PBE0, 6 runs (90 atoms): 260 to 976 s each on 16 vCPUs (AMD EPYC, Intel Xeon).", "melt and quench of the insulator on the channel with PET-MAD, 10 runs (272 atoms): 720 to 1,676 s each on 16 vCPUs (AMD EPYC, Intel Xeon).", "r²SCAN relaxation of the stack in our DFT code, 10 runs (362 atoms): 580 to 2,329 s each on 16 vCPUs (AMD EPYC, Intel Xeon)."]}